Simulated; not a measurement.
{"formula": "Sr2ZrO4", "space_group": "I4/mmm", "property": "lattice thermal conductivity", "of": {"temperature_K": 300}, "method": {"name": "harmonic phonons by finite displacements in r²SCAN", "program": "Our DFT code for the forces and phonopy 4.13 for the interpolation, with our own scripts for the force constants and sums", "known_error": "In our tests of r²SCAN, 11 of 136 crystals with a measured structure had an imaginary mode, and in 7 crystals whose lowest mode was at 20i to 73i cm⁻¹, VASP's lay within 9 cm⁻¹ of it."}, "notes": ["Wavevectors q are in the reciprocal axes of the conventional cell.", "The remaining notes are on the crystal's structure and ground state.", "The gap in r²SCAN is typically 20 to 30% too narrow, by our tests."], "caution": "The crystal's structure or ground state is in some doubt; see the notes after the results.", "values": {"conductivity_W_per_m_K": null}, "structure": {"cell": {"a": 4.12, "c": 12.752}, "sites": [["Sr", "4e", 0, 0, 0.3528], ["Zr", "2a", 0, 0, 0], ["O", "4c", 0, 0.5, 0], ["O", "4e", 0, 0, 0.1653]], "relaxed_in": "r²SCAN", "starting_structure": "a calculated one from the Materials Project"}, "ground_state": {"method": "r²SCAN", "program": "our DFT code", "energy_above_hull_meV_per_atom": 34, "magnetic_order": "none"}, "notes_on_the_results": {"notes": ["No conductivity was calculated, since the Boltzmann equation needs every phonon to be real.", "There are imaginary modes at 7 of the 10 wavevectors that were calculated. The lowest calculated mode is 126i cm⁻¹ at q = (1/2, 1/2, 0). It has 87% of its kinetic energy on O and 13% on Sr. O moves furthest. So the crystal would distort at 0 K, unless zero-point motion prevents it. Heat can make such a structure stable, which harmonic phonons can't show.", "The remaining notes are on the crystal's structure and ground state.", "Another structure of this formula, one built by analogy in space group P4_2/ncm, lies 20 meV per atom below the crystal."]}, "run_times": {"this_property": ["Our DFT code, r²SCAN single point, 25 runs: from 9 s (7 atoms, 128 k-points) to 24 s (14 atoms, 64 k-points) on 4 vCPUs (AMD EPYC), summing to 8.1 min.", "Our DFT code, r²SCAN single point, 24 runs (28 atoms, 32 k-points): 12 to 27 s each on 16 vCPUs (AMD EPYC), summing to 6.1 min.", "Our DFT code, r²SCAN DFPT permittivity and Born charges with their ground state (7 atoms, 100 k-points, further k-points of its own for the field's response): 10 s on 4 vCPUs (AMD EPYC 9R45).", "phonopy, phonon spectrum and thermal properties from given force constants (7 atoms): 2 s on 4 vCPUs (Intel Xeon).", "phonopy, phonon density of states from given force constants (7 atoms): 2 s on 4 vCPUs (Intel Xeon).", "Together these used 2.2 vCPU-hours."]}}